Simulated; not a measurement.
{"formula": "C8H9NO4S", "space_group": "P-1", "property": "Bader charges", "method": {"name": "r²SCAN+rVV10, with Bader's analysis of the density", "program": "our DFT code", "known_error": "In our tests on over 100 crystals, our DFT code's and VASP's mean charges of an element differed by 0.01 e in the median, and by about 0.3 e at most, in perchlorates, where our DFT code's match a calculation with all the electrons."}, "notes": ["Sites are numbered by element in the order of the structure's list, and are given only where an element's atoms differ by 0.05 e or more.", "A Bader charge is not an oxidation state: in a salt it's usually smaller, and in an alloy it also counts how the atoms share the space.", "Our own script averages the atoms' charges, and gives any maximum of the density on a bond between two like atoms of a non-metal or metalloid to those atoms.", "The remaining notes are on the crystal's structure and ground state.", "In a crystal of molecules, the gap in r²SCAN+rVV10 was typically 35 to 45% narrower than by G₀W₀ in our tests."], "values": {"mean_charges_e": {"C": 0.22, "H": 0.2, "O": -1.32, "N": -1.47, "S": 3.16}, "charges_of_unlike_sites_e": {"C1": -0.01, "C2": 0.41, "C3": 0.01, "C4": -0.03, "C5": -0.02, "C6": -0.21, "C7": -0.02, "C8": 1.62, "H1": 0.13, "H2": 0.06, "H3": 0.52, "H4": 0.08, "H5": 0.1, "H6": 0.11, "H7": 0.08, "H8": 0.08, "H9": 0.66, "O1": -1.25, "O2": -1.4, "O3": -1.39, "O4": -1.23}, "mean_basin_volumes_Å3": {"C": 10.0, "H": 5.4, "O": 17.7, "N": 13.4, "S": 5.5}}, "structure": {"cell": {"a": 5.046, "b": 8.666, "c": 10.516, "alpha": 77.06, "beta": 88.08, "gamma": 91.52}, "sites": [["C", "2i", 0.0277, 0.3957, 0.1805], ["C", "2i", 0.1125, 0.3094, 0.7735], ["C", "2i", 0.1083, 0.68, 0.1424], ["C", "2i", 0.1915, 0.5921, 0.7388], ["C", "2i", 0.1739, 0.5311, 0.1217], ["C", "2i", 0.1816, 0.2129, 0.4878], ["C", "2i", 0.261, 0.4471, 0.7156], ["C", "2i", 0.2719, 0.8197, 0.0776], ["H", "2i", -0.0168, 0.1586, 0.4962], ["H", "2i", 0.0809, 0.2818, 0.1627], ["H", "2i", 0.0421, 0.0737, 0.792], ["H", "2i", 0.1711, 0.34, 0.4803], ["H", "2i", 0.3091, 0.6973, 0.6937], ["H", "2i", 0.2956, 0.1885, 0.4051], ["H", "2i", 0.3428, 0.5245, 0.0576], ["H", "2i", 0.4349, 0.4393, 0.6547], ["H", "2i", 0.4298, 0.1068, 0.0376], ["O", "2i", 0.2361, 0.9551, 0.095], ["O", "2i", 0.3432, 0.9591, 0.6467], ["O", "2i", 0.3906, 0.7894, 0.3812], ["O", "2i", 0.4625, 0.7925, -0.002], ["N", "2i", 0.1804, 0.1617, 0.7533], ["S", "2i", 0.3552, 0.129, 0.6274]], "relaxed_in": "r²SCAN+rVV10", "starting_structure": "a measured one from the Crystallography Open Database"}, "ground_state": {"method": "r²SCAN+rVV10", "program": "our DFT code", "energy_above_hull_meV_per_atom": 206, "magnetic_order": "none"}, "notes_on_the_results": {"notes": ["The basins leave out 2% of the cell, where the density is under 0.001 electrons per bohr³.", "The remaining notes are on the crystal's structure and ground state.", "Its volume ends 6% smaller and its cell's c ends 6% shorter than in the measured structure from which it began. The calculation leaves out thermal and zero-point expansion."]}, "run_times": {"this_property": ["Our DFT code, r²SCAN+rVV10 single point with Bader charges (46 atoms, 96 k-points): 33 s on 16 vCPUs (AMD EPYC)."]}}